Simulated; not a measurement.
{"reaction": "[VF₃(H₂O)₃] + e⁻ ⇌ [VF₃(H₂O)₃]⁻", "what": "Reduction of V(III) with 3 × fluoride, at a net charge of 0, to V(II), with no proton", "ligand": {"name": "fluoride", "as_a_neutral_molecule": "HF", "SMILES_without_its_movable_protons,_and_with_its_donors_numbered": "[F-:1]"}, "about": "An equilibrium in water at 25 °C and infinite dilution, of the sort that decides what wet etches, cleans and polishes dissolve and keep in solution. A complex here has one central atom, and is given in its lowest form found, with whatever number of bound waters that has. Ions and ligands are crossed to fill series, so many of these species would really precipitate, polymerise or react further, or form too slowly to be seen, and none of that is considered.", "series": ["Reduction of M(III) with 3 × fluoride, at a net charge of 0, to M(II), with no proton", "Reduction of V(III) with 3 × L, at a net charge of 0, to V(II), with no proton", "Reduction of V(III) with n × fluoride, at a net charge of +3 − n, to V(II), with no proton", "Reduction of V(III) with 3 × fluoride, at a net charge of q, to V(II), with no proton"], "method": {"solvent": "There are two models of the water, both inside a continuum. The fuller one gives each solute 12 explicit outer waters, beyond any that are bound to its centre. The other has no outer waters. The continuum has no hydrogen bonds, and hydrates small or highly charged ions too weakly, so without outer waters a reaction that neutralises charge is often too favourable by many powers of ten.", "structures": "The learned potential OrbMol-v2, with a cheap continuum and corrections from DFT, searched the number of bound waters, the donors, the protons' places, the shape and the conformation. The lowest forms were then relaxed in B3LYP-D4 by PySCF, in C-PCM water with SMD's radii, with def2-SVP on H to F, def2-TZVP on heavier atoms (less the main groups' f functions), and diffuse functions on N, chalcogens and halogens. They were ranked by their free energy in ωB97M-V, the main method, less 8 kJ/mol for each bound water, which is our estimate of its gain from outer waters. The lowest was given outer waters, as were any close second and any likely form with one or two more bound waters, which may last only among outer ones. The lowest of those was then taken, by that method and the potential's vibrations, or by DFT's own where those were in doubt. It's used in every method. The model with no outer waters uses the form from which that cluster was begun, which needn't be its own lowest. Except under its clusters, a species is described below as it is with no outer waters.", "outer_waters": "The learned potential searched about 250 arrangements of the outer waters on that form, and B3LYP-D4 relaxed the whole of the likeliest cluster in which the solute keeps its protons and ligands. Its vibrations are from one-sided differences of DFT's forces, less the potential's estimate of their anharmonic error. A solute X has the chemical potential of X(H₂O)₁₂, less that of (H₂O)₁₂ at a twelfth of the liquid's concentration. One minimum so stands for the liquid's many arrangements. Bound waters may come off as it relaxes, which leaves more than 12 outer ones, and those further ones are subtracted at water's own chemical potential. The solute's conformation isn't searched again among the waters, so it may keep an inner hydrogen bond that they would really open. A free ligand, or an ion with only water's ligands, usually has the mean of two or three independent searches. Any CCSD(T) value with outer waters is ωB97M-V's, plus what CCSD(T) changes in the reaction without them, in which each proton is for this counted as H₃O⁺ less H₂O. There is none if a species has another form among the waters.", "free_energies": "All methods share the terms for nuclear motion: a rigid rotor with B3LYP-D4's unscaled harmonic vibrations, from differences of its forces, with Grimme's free-rotor entropy for modes under about 100 cm⁻¹. Small imaginary wavenumbers, which waters' nearly free turns often give, count as real. The terms include the spin's multiplicity and the symmetry number, which for a complex and its clusters is that of its donors on the nearest ideal polyhedron, halved if it's chiral and its ligand isn't. A linear complex has the whole molecule's, if that is larger. Other forms, conformers and orbital degeneracy aren't counted. Solutes are at 1 mol/L, and water is the pure liquid.", "stand_ins": "So it searched again, with a closed-shell element standing in for the centre, for the forms and outer waters of [VF₃(H₂O)₃]⁻. DFT relaxed both results with the real element, and the second was taken if it was clearly lower or a new form.", "energies": "Final energies are single points by PySCF, in the def2-TZVPD basis with density fitting, in SMD's continuum of water at 25 °C, with SMD18's radii for Br and I and at least 2 Å for each metal. Elements past Kr have def2's scalar-relativistic core potentials, and there is no other relativity, no spin–orbit coupling and no counterpoise correction. The second continuum is C-PCM, with 1.2 times the van der Waals radii (1.32 Å for H, and at least 2.4 Å for metals) and no surface tensions. The values in a vacuum are on the same structures. There most ions with two or more negative charges don't bind their last electrons, which only the basis holds in. Open shells are unrestricted. Several fillings of the centre's open shell were tried where its levels lie close.", "water": "With outer waters, a water molecule's chemical potential is the step from (H₂O)₁₂ to (H₂O)₁₃, by the means of about 16 searches of each. Without them, it's that of one molecule in the continuum, at 55.34 mol/L.", "protons": "With outer waters, the proton's chemical potential is calculated, as the step from (H₂O)₁₂ to H⁺(H₂O)₁₂. Without them it isn't calculated: its hydration free energy is −1112.5 kJ/mol, which Tissandier and colleagues derived from measurements (as given by Kelly, Cramer and Truhlar, J. Phys. Chem. B 111, 408).", "electrons": "The electron is at the standard hydrogen electrode, with H₂ gas at 1 bar calculated in the same method.", "properties": "Charges, spins and Wiberg's bond orders are of ωB97M-V's orbitals in SMD, in intrinsic atomic orbitals that are built on the free atoms' Hartree–Fock orbitals. The frontier levels are that calculation's too, where the lowest empty one is often a diffuse state, and the dipole is about the centre of mass.", "tests": "Of 464 species that were searched again with twice the starts, 13 came out over 14 kJ/mol lower with outer waters, which is 2.5 powers of ten in a constant, and 13 as much higher. The largest fall was 25 kJ/mol. Of 925 searches of outer waters on ions that had several, 1 ended over 25 kJ/mol above their middle one, or the lower of two. Such a stray is left out, but wouldn't be noticed in a complex with a ligand, which nearly always has only one. In 189 reactions with no outer waters, ωB97M-V/def2-QZVPPD was 2.9 kJ/mol from the main method on average (4.2% of their free energies' mean size). In 189 reactions with no outer waters, ωB97M-V by Psi4 was 0.9 kJ/mol from the main method on average (1.3% of their free energies' mean size).", "runs": "The runs below include those on rival forms, whose warnings needn't apply to the forms that are used."}, "results": [{"model": "with 12 outer waters", "equation": "[VF₃(H₂O)₃] + e⁻ ⇌ [VF₃(H₂O)₃]⁻", "known_error": "Against 76 potentials that were measured, or follow from measured constants, ωB97M-V's values with 12 outer waters were 0.20 V off on average (34% of their mean size), with a mean error of +0.12. The other methods' average misses were: PBE0-D3(BJ) 0.19, r²SCAN-D4 0.31, CCSD(T) 0.08 (on 12). Between like-charged cases that differ only in the ion or the ligand, the 104 changes were off by 35% of their measured mean size, and 96% of the 83 of 0.2 V or more had the right sign. Within one oxidation state, the 46 changes were off by 14% of their measured mean size, and 100% of the 35 of 0.2 V or more had the right sign. The check of ωB97M-V, whose marks were 0.3 V, 50% and 85%, was passed. For the 5 with this case's charges, the mean error was +0.05, with a standard deviation of 0.33. For the 4 with this ion, the mean error was +0.07. Too few have this ligand to give an error for those.", "scatter": "Independent searches of one solute's outer waters scatter by about 6 kJ/mol, which here is a standard deviation of about 0.08 in the value.", "standard potential against the hydrogen electrode, in V": {"ωB97M-V": -0.67, "PBE0-D3(BJ)": -0.7, "r²SCAN-D4": -0.87}, "agreement": "The 3 methods agree in sign, and span 0.20, or 30% of ωB97M-V's value. They share the structures and the model of the water, whose errors aren't in that spread."}, {"model": "with no outer waters", "equation": "[VF₃(H₂O)₃] + e⁻ ⇌ [VF₃(H₂O)₃]⁻", "known_error": "Against 76 potentials that were measured, or follow from measured constants, ωB97M-V's values with no outer waters were 0.47 V off on average (83% of their mean size), with a mean error of +0.43. The other methods' average misses were: PBE0-D3(BJ) 0.36, r²SCAN-D4 0.27, LC-ωPBE-D3(BJ) 0.44, CCSD(T) 0.29 (on 12). Between like-charged cases that differ only in the ion or the ligand, the 104 changes were off by 29% of their measured mean size, and 99% of the 83 of 0.2 V or more had the right sign. Within one oxidation state, the 46 changes were off by 18% of their measured mean size, and 100% of the 35 of 0.2 V or more had the right sign. The check of ωB97M-V, whose marks were 0.3 V, 50% and 85%, was missed. For the 5 with this case's charges, the mean error was +0.32, with a standard deviation of 0.23. For the 4 with this ion, the mean error was +0.40. Too few have this ligand to give an error for those.", "standard potential against the hydrogen electrode, in V": {"ωB97M-V": -1.34, "PBE0-D3(BJ)": -1.55, "r²SCAN-D4": -1.78, "LC-ωPBE-D3(BJ)": -1.43}, "agreement": "The 4 methods agree in sign, and span 0.44, or 33% of ωB97M-V's value. They share the structures and the model of the water, whose errors aren't in that spread.", "in_another_continuum": {"ωB97M-V in C-PCM": -1.33}}], "free_energy's_parts_kJ_per_mol, with H₂ as the reductant": {"ωB97M-V energy in a vacuum": 1508.4, "ωB97M-V SMD solvation": -240.4, "the protons' cited hydration": -1112.5, "B3LYP-D4 nuclear motion, with spin and symmetry": -26.6, "total with no outer waters": 128.8, "ωB97M-V change to the model with outer waters": -63.9, "total with 12 outer waters": 64.9}, "species": [{"species": "[VF₃(H₂O)₃]", "spin": "triplet", "spins_tried": ["triplet"], "ωB97M-V_⟨S²⟩": 2.005, "coordination_number": 6, "shape": "octahedral", "opposite_each_other": ["F and F", "F and H₂O", "H₂O and H₂O"], "bonds_to_the_centre": [{"donor": "F", "B3LYP-D4_lengths_Å": [1.851, 1.875, 1.875], "ωB97M-V_bond_orders": [0.6, 0.54, 0.54]}, {"donor": "H₂O", "B3LYP-D4_lengths_Å": [2.126, 2.127, 2.185], "ωB97M-V_bond_orders": [0.28, 0.28, 0.23]}], "ωB97M-V_charges_e": {"V": 1.53, "F, on average": -0.66, "H₂O, on average": 0.15}, "ωB97M-V_spin_on_the_centre": 1.93, "most_positive_proton": {"on": "O", "ωB97M-V_charge_e": 0.436, "B3LYP-D4_bond_length_Å": 0.972}, "ωB97M-V_levels_eV": {"highest filled": -9.085, "lowest empty": 0.576}, "ωB97M-V_dipole_D": 10.95, "ωB97M-V_SMD_solvation_energy_kJ_per_mol": -163.8, "B3LYP-D4_zero_point_energy_kJ_per_mol": 207.8, "symmetry_number": 2, "searched": {"relaxations by the learned potential": 176, "constitutions ranked by DFT": 7, "forms that DFT began to relax": 8}, "B3LYP-D4_harmonic_wavenumbers_cm⁻¹": "56i 24i 81 110 116 139 152 169 175 203 213 221 295 327 370 405 430 438 507 523 556 577 592 636 1561 1578 1584 3742 3747 3752 3814 3818 3827", "B3LYP-D4_atoms_Å": "V 0.000 0.000 0.000; F 0.295 0.823 1.659; F -1.549 0.893 -0.479; F 0.177 -1.083 -1.520; O -1.154 -1.516 0.944; O 1.170 1.508 -0.940; O 1.841 -1.037 0.556; H -1.083 -2.405 0.559; H -1.013 -1.632 1.899; H 1.694 1.217 -1.705; H 1.792 1.978 -0.361; H 1.984 -1.128 1.512; H 1.937 -1.931 0.188", "its_clusters_with_outer_waters": [{"hydrogen_bonds_given_to_the_outer_waters": 6, "hydrogen_bonds_taken_from_them": 6, "ωB97M-V_charge_on_them_e": 0.16, "B3LYP-D4_bonds_to_the_centre_Å": {"F": [1.892, 1.925, 1.931], "H₂O": [2.058, 2.066, 2.115]}, "ωB97M-V_chemical_potential_less_that_with_no_outer_waters_kJ_per_mol": -22.6}], "the_first_cluster's_B3LYP-D4_atoms_Å": "V 0.000 0.000 0.000; F 0.790 0.517 1.685; F -1.370 1.299 0.126; F -0.671 -0.664 -1.678; O -1.093 -1.407 1.029; O 1.156 1.345 -1.060; O 1.548 -1.426 -0.201; H -1.313 -2.256 0.546; H -1.937 -1.122 1.476; H 1.874 0.945 -1.604; H 1.508 2.178 -0.630; H 2.102 -1.525 0.618; H 1.306 -2.334 -0.527; O 0.730 -1.929 -3.533; H 0.181 -1.413 -2.894; H 1.594 -1.473 -3.495; O 2.834 -1.173 2.145; H 2.635 -1.835 2.826; H 2.143 -0.483 2.248; O -3.423 -2.295 -4.644; H -2.533 -2.176 -5.062; H -3.992 -1.641 -5.076; O -3.452 -0.659 2.081; H -4.012 -1.428 2.269; H -3.784 -0.296 1.220; O -1.733 -3.618 -0.329; H -0.877 -3.774 -0.788; H -2.295 -3.150 -0.988; O 0.884 3.045 2.533; H 0.824 2.084 2.325; H 1.474 3.104 3.300; O -0.904 -2.055 -5.733; H -0.799 -1.240 -6.247; H -0.256 -1.974 -4.990; O 1.969 3.601 0.091; H 2.933 3.672 0.159; H 1.649 3.495 1.024; O -3.893 0.419 -0.392; H -3.754 -0.344 -0.997; H -2.997 0.811 -0.294; O 2.858 -0.339 -2.417; H 3.824 -0.262 -2.447; H 2.655 -0.869 -1.616; O 0.821 -3.709 -1.442; H 0.851 -3.253 -2.318; H 1.414 -4.473 -1.509; O -3.072 -1.794 -1.956; H -2.194 -1.351 -1.931; H -3.246 -1.960 -2.914"}, {"species": "[VF₃(H₂O)₃]⁻", "spin": "quartet", "spins_tried": ["quartet"], "ωB97M-V_⟨S²⟩": 3.753, "coordination_number": 6, "shape": "octahedral", "opposite_each_other": ["F and H₂O", "F and H₂O", "F and H₂O"], "bonds_to_the_centre": [{"donor": "F", "B3LYP-D4_lengths_Å": [2.041, 2.043, 2.069], "ωB97M-V_bond_orders": [0.33, 0.33, 0.3]}, {"donor": "H₂O", "B3LYP-D4_lengths_Å": [2.233, 2.236, 2.259], "ωB97M-V_bond_orders": [0.2, 0.19, 0.18]}], "ωB97M-V_charges_e": {"V": 1.15, "F, on average": -0.8, "H₂O, on average": 0.09}, "ωB97M-V_spin_on_the_centre": 2.9, "most_positive_proton": {"on": "O", "ωB97M-V_charge_e": 0.425, "B3LYP-D4_bond_length_Å": 0.971}, "ωB97M-V_levels_eV": {"highest filled": -6.259, "lowest empty": 0.751}, "ωB97M-V_dipole_D": 11.95, "ωB97M-V_SMD_solvation_energy_kJ_per_mol": -404.2, "B3LYP-D4_zero_point_energy_kJ_per_mol": 200.4, "symmetry_number": 3, "searched": {"relaxations by the learned potential": 352, "constitutions ranked by DFT": 14, "forms that DFT began to relax": 18}, "other_forms": [{"form": "[VF₃(H₂O)₂]⁻", "spin": "quartet", "shape": "square pyramidal", "donors": {"F": 3, "H₂O": 2}, "free_energy_above_it_with_no_outer_waters_kJ_per_mol": {"ωB97M-V": 16.0, "PBE0-D3(BJ)": 9.8, "r²SCAN-D4": 15.3, "LC-ωPBE-D3(BJ)": 11.2}}], "B3LYP-D4_harmonic_wavenumbers_cm⁻¹": "45 55 67 83 109 114 119 128 151 159 169 253 265 285 290 362 370 387 392 397 463 481 488 570 1563 1573 1575 3624 3752 3753 3804 3826 3826", "B3LYP-D4_atoms_Å": "V 0.000 0.000 0.000; F -0.016 1.370 1.550; F -2.012 -0.216 -0.265; F 0.280 1.375 -1.485; O 2.165 0.195 0.616; O 0.394 -1.563 -1.546; O -0.161 -1.667 1.482; H 1.891 0.902 1.235; H 2.767 0.622 -0.014; H -0.227 -2.308 -1.567; H 0.374 -1.195 -2.444; H 0.250 -1.502 2.346; H -1.089 -1.870 1.683", "its_clusters_with_outer_waters": [{"hydrogen_bonds_given_to_the_outer_waters": 6, "hydrogen_bonds_taken_from_them": 9, "ωB97M-V_charge_on_them_e": -0.27, "B3LYP-D4_bonds_to_the_centre_Å": {"F": [2.089, 2.102, 2.111], "H₂O": [2.163, 2.196, 2.221]}, "ωB97M-V_chemical_potential_less_that_with_no_outer_waters_kJ_per_mol": -93.6}], "the_first_cluster's_B3LYP-D4_atoms_Å": "V 0.000 0.000 0.000; F -0.397 1.300 1.586; F -2.030 -0.521 -0.153; F -0.194 1.567 -1.402; O 2.126 0.535 0.128; O 0.392 -1.538 -1.469; O 0.385 -1.653 1.433; H 2.172 1.516 0.062; H 2.618 0.227 -0.674; H 1.202 -2.065 -1.315; H 0.227 -1.457 -2.441; H 0.450 -1.287 2.342; H -0.438 -2.208 1.453; O -0.103 -0.149 3.693; H -0.216 0.525 2.964; H 0.410 0.280 4.394; O -2.743 -0.390 -2.746; H -2.791 0.586 -2.811; H -2.494 -0.530 -1.801; O 3.317 -0.142 -2.246; H 2.656 0.340 -2.800; H 4.155 0.322 -2.392; O 1.240 1.121 -3.546; H 0.698 1.364 -2.751; H 1.374 1.942 -4.042; O -0.391 -1.080 -4.037; H -1.264 -0.809 -3.658; H 0.136 -0.253 -4.074; O -2.443 -1.570 3.951; H -3.182 -0.947 4.028; H -1.633 -1.006 3.942; O 2.403 -2.891 -0.060; H 1.800 -2.493 0.608; H 3.206 -2.351 -0.020; O 0.356 3.766 1.918; H 0.052 2.820 1.844; H 0.923 3.788 2.703; O 1.708 3.246 -0.461; H 1.316 3.567 0.383; H 0.965 2.766 -0.890; O -2.141 -2.668 1.401; H -2.353 -2.313 2.295; H -2.253 -1.894 0.796; O -2.502 2.393 -2.310; H -1.591 2.167 -1.985; H -2.403 3.177 -2.869; O -3.675 1.579 0.163; H -3.093 0.785 0.133; H -3.427 2.051 -0.657"}], "run_times": ["a search by a learned potential (OrbMol-v2, with a cheap continuum), with single points and forces by B3LYP-D4 in C-PCM water in PySCF, 2 runs (13 to 16 atoms): 219 to 394 s each on 8 vCPUs (AMD EPYC, Intel Xeon).", "relaxation of the likeliest forms by B3LYP-D4 in C-PCM water, in PySCF, 3 runs (13 to 16 atoms): 581 to 1,035 s each on 8 vCPUs (AMD EPYC).", "a search by a learned potential (OrbMol-v2, with a cheap continuum), with single points by B3LYP-D4 in C-PCM water in PySCF (3 atoms): 18 s on 8 vCPUs (AMD EPYC).", "relaxation of the likeliest forms by B3LYP-D4 in C-PCM water, in PySCF (3 atoms): 17 s on 4 vCPUs (AMD EPYC).", "vibrations by B3LYP-D4 in C-PCM water, in PySCF, 3 runs (2 to 10 atoms): 5 to 271 s each on 4 vCPUs (AMD EPYC).", "def2-TZVPD single points in PySCF, in four functionals in SMD water, and in ωB97M-V also in C-PCM and a vacuum, 11 runs (2 to 13 atoms): 5 to 526 s each on 4 vCPUs (AMD EPYC, Intel Xeon).", "vibrations by B3LYP-D4 in C-PCM water, in PySCF, 2 runs (13 atoms): 157 to 213 s each on 16 vCPUs (AMD EPYC, Intel Xeon).", "a search of outer waters by a learned potential (OrbMol-v2, with a cheap continuum), 2 runs (49 atoms): 814 to 857 s each on 32 vCPUs (AMD EPYC).", "relaxation with outer waters by B3LYP-D4 in C-PCM water, in PySCF, 3 runs (49 atoms): 1,386 to 2,368 s each on 16 vCPUs (AMD EPYC, Intel Xeon).", "vibrations with outer waters by B3LYP-D4 in C-PCM water, in PySCF, 6 runs (49 atoms): 1,171 to 1,555 s each on 32 vCPUs (AMD EPYC, Intel Xeon).", "def2-TZVPD single points in PySCF, in three functionals in SMD water, 2 runs (49 atoms): 1,008 to 1,525 s each on 16 vCPUs (AMD EPYC).", "a search by a learned potential (OrbMol-v2, with a cheap continuum and a closed-shell stand-in for the centre), with single points and forces by B3LYP-D4 in C-PCM water in PySCF (13 atoms): 290 s on 8 vCPUs (AMD EPYC).", "a search of outer waters by a learned potential (OrbMol-v2, with a cheap continuum), with a closed-shell stand-in for the centre (49 atoms): 1,253 s on 32 vCPUs (Intel Xeon).", "relaxation by B3LYP-D4 in C-PCM water, in PySCF (2 atoms): 17 s on 4 vCPUs (AMD EPYC)."]}